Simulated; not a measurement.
{"formula": "C10H10N4", "space_group": "P-1", "property": "orbital make-up of the electronic states", "method": {"name": "r²SCAN+rVV10, with Löwdin's projections of the states", "program": "our DFT code", "known_error": "In our tests on 61 crystals, our DFT code and VASP agreed within 0.05 eV on a centre and 1 point on a share nine times in ten, but another choice of orbitals often changes a share by 10 to 60% of itself, and typically moves a centre by 0.1 eV, or by 0.3 for an early metal's d and 0.7 for a metal's p."}, "notes": ["Our DFT code projects the states on free atoms' orbitals, made orthogonal by Löwdin's method, and our own script averages over energy, so counts and shares are approximate.", "A shell's centre is the mean energy of the middle 80% of its filled states, over all its element's atoms, and its marks are the means around their 10% and 90% points. Its count includes its share of the bonds, so a formally empty shell has one too.", "Energies are from the valence-band top, and states are counted down to −12 eV. A shell may have gaps between its marks, so its centre is a mean and needn't be a level. Weight in a distant band can pull a mark far out, and the centre too.", "The shares of the highest filled and the lowest empty state are means over any states that are degenerate with them. Those within 0.3 eV can differ, since a flatter band nearby can outweigh that state.", "The rest of the states lies in shells that aren't named, such as most elements' outer s, or in no orbital, as between the atoms.", "The remaining notes are on the crystal's structure and ground state.", "In a crystal of molecules, the gap in r²SCAN+rVV10 was typically 35 to 45% narrower than by G₀W₀ in our tests."], "caution": "Some of these results are doubtful; see the notes after them.", "structure": {"cell": {"a": 6.826, "b": 6.999, "c": 9.253, "alpha": 93.97, "beta": 90.49, "gamma": 107}, "sites": [["C", "2i", -0.0061, 0.1287, 0.3133], ["C", "2i", 0.0017, 0.2821, 0.9302], ["C", "2i", 0.0751, 0.8424, 0.822], ["C", "2i", 0.0662, 0.2452, 0.076], ["C", "2i", 0.0919, 0.4104, 0.7115], ["C", "2i", 0.2035, 0.7769, 0.1155], ["C", "2i", 0.2031, 0.1887, 0.3435], ["C", "2i", 0.2483, 0.7411, 0.2563], ["C", "2i", 0.274, 0.2997, 0.1178], ["C", "2i", 0.4636, 0.8073, 0.3156], ["H", "2i", 0.1121, 0.9354, 0.6044], ["H", "2i", 0.1922, 0.5567, 0.5323], ["H", "2i", 0.2382, 0.8849, 0.8465], ["H", "2i", 0.2622, 0.1708, 0.4493], ["H", "2i", 0.3262, 0.8496, 0.0469], ["H", "2i", 0.3798, 0.5819, 0.6718], ["H", "2i", 0.389, 0.3692, 0.0422], ["H", "2i", 0.4749, 0.7326, 0.4133], ["H", "2i", 0.4305, 0.227, 0.763], ["H", "2i", 0.4887, 0.0303, 0.6579], ["N", "2i", 0.1027, 0.6492, 0.344], ["N", "2i", 0.15, 0.3764, 0.8443], ["N", "2i", 0.2383, 0.5105, 0.6257], ["N", "2i", 0.3419, 0.2727, 0.2481]], "relaxed_in": "r²SCAN+rVV10", "starting_structure": "a measured one from the Crystallography Open Database"}, "values": {"filled_shells": {"C 2p": {"electrons_per_atom": 2.7, "centre_eV": -5.31, "lower_mark_eV": -9.7, "upper_mark_eV": -1.6}, "H 1s": {"electrons_per_atom": 0.7, "centre_eV": -6.14, "lower_mark_eV": -10.1, "upper_mark_eV": -3.5}, "N 2p": {"electrons_per_atom": 3.8, "centre_eV": -4.08, "lower_mark_eV": -9.6, "upper_mark_eV": -0.5}}, "shares_within_0.3_eV_of_the_valence_band_top_percent": {"N 2p": 62, "C 2p": 36, "the rest": 2}, "shares_within_0.3_eV_of_the_conduction_band_bottom_percent": {"C 2p": 69, "N 2p": 26, "H 1s": 1, "the rest": 4}, "shares_of_the_highest_filled_state_percent": {"N 2p": 60, "C 2p": 38, "the rest": 2}, "shares_of_the_lowest_empty_state_percent": {"C 2p": 66, "N 2p": 29, "H 1s": 1, "the rest": 4}}, "ground_state": {"method": "r²SCAN+rVV10", "program": "our DFT code", "energy_above_hull_meV_per_atom": 159, "magnetic_order": "none"}, "notes_on_the_results": {"notes": ["What a shell has below the lowest energy that is counted, as in the 2s bands of N, O and F, is left out, so its count can be short. That limit may run through a band here, so the marks and centres of H 1s may depend on it.", "The remaining notes are on the crystal's structure and ground state.", "Its volume ends 5% smaller than in the measured structure from which it began. The calculation leaves out thermal and zero-point expansion."]}, "run_times": {"this_property": ["Our DFT code, r²SCAN+rVV10 single point with density of states (48 atoms, 48 k-points, 486-point k-mesh for the density of states): 98 s on 16 vCPUs (Intel Xeon)."]}}